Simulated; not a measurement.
{"formula": "KSnSe3", "space_group": "P-1", "property": "electric field gradients and quadrupole couplings", "method": {"name": "r²SCAN+rVV10", "program": "dft", "known_error": "In our tests on 74 crystals, 83 quadrupole couplings of various elements lay typically 10% from the measured ones, and within 25% four times in five, though small ones can be far off."}, "notes": ["The gradients are for atoms at rest. Vzz is the tensor's principal value of largest size. A coupling is the size of eQVzz/h, for the isotope's tabulated quadrupole moment Q (Stone, IAEA, INDC(NDS)-0833, 2021). A site's number counts its element's sites in the structure's order.", "Spin–orbit coupling is left out, which can move the gradients at and beside Sn. In our tests it moved some heavy elements' by next to nothing, and Bi's in Bi₂Se₃ by over half."], "caution": "Some of these results are doubtful; see the notes after them.", "values": {"sites": {"K": {"Vzz_1e21_V_per_m2": 0.66, "asymmetry": 0.42, "Vzz_axis": "at 79° to its shortest bond (to Se)", "isotope": "39K", "quadrupole_coupling_size_MHz": 0.966, "highest_NQR_line_MHz": 0.497}, "Sn": {"Vzz_1e21_V_per_m2": 5.73, "asymmetry": 0.66}, "Se1": {"Vzz_1e21_V_per_m2": -26.5, "asymmetry": 0.86}, "Se2": {"Vzz_1e21_V_per_m2": -26.1, "asymmetry": 0.91}, "Se3": {"Vzz_1e21_V_per_m2": -47.6, "asymmetry": 0.95}}}, "structure": {"cell": {"a": 6.936, "b": 6.68, "c": 8.222, "alpha": 115.42, "beta": 97.87, "gamma": 109.74}, "sites": [["K", "2i", 0.1173, 0.1553, 0.3533], ["Sn", "2i", 0.2982, 0.5956, 0.0742], ["Se", "2i", -0.0183, 0.534, 0.2337], ["Se", "2i", 0.3687, 0.2396, 0.0556], ["Se", "2i", 0.4247, -0.0101, 0.6207]], "relaxed_in": "r²SCAN+rVV10", "starting_structure": "a calculated one, made by putting other elements into a structure from the Materials Project or the Crystallography Open Database and relaxing it with the learned potential PET-OMat"}, "ground_state": {"method": "r²SCAN+rVV10", "program": "dft", "energy_above_hull_meV_per_atom": 24, "magnetic_order": "none"}, "notes_on_the_results": {"notes": ["Where the asymmetry is near 1, Vzz's sign and axis say little.", "The remaining notes are on the crystal's structure and ground state.", "At its size, the gap in r²SCAN+rVV10 is typically 20 to 40% too narrow, by our tests, and can be under half the real one."]}, "run_times": {"this_property": ["r²SCAN+rVV10 single point with electric field gradients (10 atoms, 144 k-points): 18 s on 16 vCPUs (Intel Xeon)."]}}